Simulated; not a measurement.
{"formula": "Y2Sc3Sn2", "space_group": "C2/m", "property": "electric field gradients and quadrupole couplings", "method": {"name": "r²SCAN", "program": "dft", "known_error": "In our tests on 74 crystals, none a known magnet or with a U, 83 quadrupole couplings lay typically 10% from the measured ones, but small ones can be far off, and in four salts with nearly degenerate d orbitals Fe's Mössbauer splittings were mostly 1.6 to 3 times too large."}, "notes": ["The gradients are for atoms at rest. Vzz is the tensor's principal value of largest size. A coupling is the size of eQVzz/h, for the isotope's tabulated quadrupole moment Q (Stone, IAEA, INDC(NDS)-0833, 2021). A site's number counts its element's sites in the structure's order.", "Spin–orbit coupling is left out, which can move the gradients at and beside Sn. In our tests it moved some heavy elements' by next to nothing, and Bi's in Bi₂Se₃ by over half.", "The gradients are those of the magnetic state, whose order, uneven filling of the orbitals or slight distortion can give a site a gradient or an asymmetry that the structure's symmetry forbids. Where it makes a site's atoms differ, the largest is given. An NQR line leaves out the hyperfine field of that order, which would split it.", "The remaining notes are on the crystal's structure and ground state.", "r²SCAN can give a metal moments that are too large, or that the real one lacks, and can choose the wrong order."], "caution": "Some of these results are doubtful; see the notes after them.", "values": {"sites": {"Y": {"Vzz_1e21_V_per_m2": 2.78, "asymmetry": 0.16}, "Sc1": {"Vzz_1e21_V_per_m2": -2.07, "asymmetry": 0.93, "Vzz_axis": "at 48° to its shortest bond (to Sn)", "isotope": "45Sc", "quadrupole_coupling_size_MHz": 11.0, "highest_NQR_line_MHz": 2.14}, "Sc2": {"Vzz_1e21_V_per_m2": 1.79, "asymmetry": 0.22, "Vzz_axis": "along b", "isotope": "45Sc", "quadrupole_coupling_size_MHz": 9.53, "highest_NQR_line_MHz": 2.03}, "Sn": {"Vzz_1e21_V_per_m2": 6.67, "asymmetry": 0.94}}}, "structure": {"cell": {"a": 11.553, "b": 4.282, "c": 8.181, "beta": 111.9}, "sites": [["Y", "4i", 0.363, 0, 0.2129], ["Sc", "2a", 0, 0, 0], ["Sc", "4i", 0.1228, 0, 0.4397], ["Sn", "4i", 0.3383, 0, 0.7913]], "relaxed_in": "r²SCAN", "starting_structure": "a calculated one from the Alexandria database"}, "ground_state": {"method": "r²SCAN", "program": "dft", "energy_above_hull_meV_per_atom": 87, "magnetic_order": "antiferromagnetic"}, "notes_on_the_results": {"notes": ["At Y and Sn, a coarser mesh of k-points may change the gradient by up to a quarter, or by 0.04 × 10²¹ V/m² where it is small.", "Where the asymmetry is near 1, Vzz's sign and axis say little."]}, "run_times": {"this_property": ["r²SCAN single point with electric field gradients, 2 runs (14 atoms, spin-polarised): 75 s (288 k-points) and 85 s (576 k-points) on 16 vCPUs."]}}